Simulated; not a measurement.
{"formula": "AgBiSeS", "space_group": "P6_3mc", "property": "band gap", "method": {"name": "HSE06, without phonons or spin–orbit coupling, but for the values that name the coupling", "program": "dft", "known_error": "In our tests on 56 compounds of Tl, Pb or Bi, HSE06 without spin–orbit coupling missed the measured gap by 0.5 eV on average, and was usually too wide."}, "notes": ["HSE06's band edges were sought on its k-mesh, at points where the ground state's bands lie at or near their edges, and where its own levels pointed to a narrower gap. So a place that symmetry doesn't fix is usually taken from those bands, and is only rough.", "The change that spin–orbit coupling makes to the gap is from HSE06 made self-consistent with it.", "In our tests on 16 gaps under 4 eV, HSE06 with the coupling was 0.2 eV narrower than measured on average, and it can be 1 eV narrower in an ionic crystal.", "Coordinates of k are in the reciprocal axes of the conventional cell."], "values": {"band_gap_eV": 1.37, "gap_type": "indirect", "valence_top_at": "near k = (0.15, 0.15, 0)", "conduction_bottom_at": "Γ", "least_direct_gap_eV": 1.59, "least_direct_gap_at": "Γ", "band_gap_with_spin_orbit_eV": 0.83, "least_direct_gap_with_spin_orbit_eV": 1.01}, "structure": {"cell": {"a": 4.143, "c": 13.876}, "sites": [["Ag", "2a", 0, 0, 0], ["Bi", "2b", "1/3", "2/3", 0.2227], ["Se", "2b", "1/3", "2/3", 0.5909], ["S", "2a", 0, 0, 0.3233]], "relaxed_in": "r²SCAN+rVV10", "starting_structure": "a calculated one from the Alexandria database"}, "ground_state": {"method": "r²SCAN+rVV10", "program": "dft", "energy_above_hull_meV_per_atom": 24, "band_gap_eV": 1.02, "band_gap_with_spin_orbit_eV": 0.57, "magnetic_order": "none"}, "run_times": {"this_property": ["HSE06 single point with band energies, 2 runs (8 atoms): 16 s (32 k-points, bands at 1 k-point) and 41 s (98 k-points, bands at 4 k-points) on 16 vCPUs (AMD EPYC).", "HSE06+SOC single point with band energies (8 atoms, 32 k-points, bands at 1 k-point): 2.4 min on 16 vCPUs (AMD EPYC).", "Together these used 54 vCPU-minutes."]}}